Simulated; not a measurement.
{"material": "CaSi on β-Ga₂O₃(100)", "family": "contacts to zinc oxide and gallium oxide", "design": {"semiconductor": "beta-Ga2O3", "face": "(100)", "contact": "CaSi"}, "name": "CaSi on β-Ga₂O₃(100)", "semiconductor": "beta-Ga2O3", "semiconductor_face": "(100)", "contact": "CaSi", "contact_structure": "CrB type", "contact_space_group": "Cmcm", "spin": "none, so any magnetic order is left out", "terminating_element": null, "segregated_element": null, "method": "Periodic cells of alternating semiconductor and contact, each with two interfaces and its own orientation of the contact, which takes the strain. The learned potential PET-MAD chose each cell's endings and arrangement. The DFT code then relaxed all but the semiconductor's middle in r²SCAN (PAW, 480 eV). A barrier joins r²SCAN's Fermi level to the bulk's HSE06 band edges through the electrostatic potential in that middle. It and the interface energy are means of the cell's two interfaces. The interface energy is against the bulk semiconductor and the strained contact, whose strain energy is the learned potential's, at the chemical potentials given, which are in the middle of any range that is left free, and against the pure element for any added atoms. That with no reservoir has each cell at the potentials that favour it least, of those that the two crystals allow. A relaxation has settled once its forces are under 0.12 eV/Å and the next step promises under 0.03 eV, or once they are under 0.35 eV/Å and two steps have gained under 0.03 eV.", "check_against_measurements": {"summary": "This method failed its comparison with measurements on such contacts. Against published electron barriers of 28 contacts on ZnO and β-Ga₂O₃, it was 0.57 eV off (root mean square), and 0.28 eV too low on average. The difference between two contacts was 0.75 eV off, which is worse than the 0.25 eV of predicting none, as it makes barriers vary with the metal far more than measured ones do. Compounds and interface energies are unchecked. That comparison came before the search was made to favour stoichiometric faces, and a rerun of most of its cases was still worse than predicting none. The calculated gaps of ZnO and β-Ga₂O₃ are only 2.50 and 4.19 eV, against a measured 3.35 (as quoted in Allen's thesis, University of Canterbury, 2008) and 4.88 (as quoted by Mock et al., Physical Review B 96, 245205, 2017), so hole barriers are probably too low. So these values are this method's, and aren't known to be a real contact's.", "properties": {}}, "notes": ["every interface is clean and at 0 K; the search lets the outer 3 to 4 Å of each crystal mix, which for a reactive metal can take up most or all of the contact, as that may be only 11 Å thick", "the search is short and can miss the lowest arrangement, and the barriers have no image lowering or band bending", "the k-mesh is shifted to leave out the zone's centre, so states at a band's very edge aren't sampled; a negative barrier means that the Fermi level lies in the band, and its size is rough", "in choosing the cells, any more or less O than a stoichiometric face has was priced at whichever end of the semiconductor's range of chemical potentials favours it least"], "caution": "Some of these results are doubtful; see the notes after them.", "electron_barrier_eV": -0.02, "hole_barrier_eV": 4.21, "hse06_band_gap_eV": 4.19, "interface_energy_J_per_m2": -3.37, "interface_energy_with_no_reservoir_J_per_m2": -1.16, "values_are": "means over the cells", "cells_without_a_result": 0, "barrier_standard_error_eV": 0.23, "barrier_standard_error_is": "from the difference between a cell's two interfaces", "chemical_potentials_against_the_elements_eV": {"Ga": -2.61, "O": -1.74, "Ca": -0.61, "Si": -0.61}, "cells": [{"contact_face": "(010)", "contact_strains_percent": [5.2, -5.4], "area_angstrom2": 70.6, "formula": "Ca25Ga70O113Si16", "electron_barrier_eV": 0.08, "hole_barrier_eV": 4.11, "interface_energy_J_per_m2": -3.58, "rough_electron_barriers_at_the_semiconductors_upper_and_lower_faces_from_the_field_in_its_middle_eV": [0.44, -0.28], "k_mesh": [4, 2, 1], "largest_force_eV_per_angstrom": 0.071, "relaxation_settled": true, "thickest_mixed_layer_angstrom": 4.6, "contact_atoms": 41, "contact_atoms_over_3.6_angstrom_from_the_semiconductors": 14, "structure_from_the_learned_potential": {"lattice_angstrom": [[-6.077, 0.0, 0.0], [-3.038, -11.616, 0.0], [-1.448, 5.063, 41.515]], "species": ["Si", "Si", "Si", "Si", "Ca", "Ca", "Ca", "Ca", "O", "O", "O", "O", "Ca", "Ca", "Ca", "Ga", "O", "Ga", "O", "Ca", "O", "O", "O", "O", "O", "O", "Ga", "O", "O", "O", "O", "Ga", "Ga", "Ga", "Ga", "Ga", "Ga", "Ga", "O", "O", "O", "O", "O", "O", "O", "O", "Ga", "Ga", "Ga", "Ga", "Ga", "Ga", "Ga", "O", "Ga", "O", "O", "O", "O", "O", "O", "O", "O", "O", "O", "O", "O", "O", "O", "O", "Ga", "Ga", "Ga", "Ga", "Ga", "Ga", "Ga", "Ga", "O", "O", "O", "O", "O", "O", "O", "O", "Ga", "Ga", "Ga", "Ga", "Ga", "Ga", "Ga", "Ga", "O", "O", "O", "O", "O", "O", "O", "O", "O", "O", "O", "O", "O", "O", "O", "O", "Ga", "Ga", "Ga", "Ga", "Ga", "Ga", "Ga", "Ga", "O", "O", "O", "O", "O", "O", "O", "O", "Ga", "Ga", "Ga", "Ga", "Ga", "Ga", "Ga", "Ga", "O", "O", "O", "O", "O", "O", "O", "O", "O", "O", "O", "O", "O", "O", "O", "O", "Ga", "Ga", "Ga", "Ga", "Ga", "Ga", "Ga", "Ga", "O", "O", "O", "O", "O", "O", "O", "O", "Ga", "Ga", "Ga", "Ga", "O", "Ga", "Ga", "O", "Ga", "Ga", "O", "O", "O", "O", "O", "O", "O", "O", "O", "O", "Ca", "Ca", "Ca", "Ca", "Ga", "Ga", "O", "Ca", "O", "O", "O", "Ga", "Ga", "Ca", "Ca", "Ca", "Ca", "Si", "O", "Si", "Si", "Si", "Si", "Si", "Si", "Si", "Ca", "Ca", "Ca", "Ca", "Ca", "Ca", "Ca", "Ca", "Si", "Si", "Si", "Si"], "cartesian_positions_angstrom": [[-5.607, -10.168, -17.134], [-6.406, -1.7, -17.107], [-4.177, -4.389, -17.06], [-7.795, -7.473, -17.059], [-7.224, -4.574, -16.263], [-4.67, -7.231, -16.149], [-2.925, -10.693, -15.55], [-2.966, -1.267, -15.228], [-4.474, -11.631, -14.281], [-7.512, -11.632, -14.256], [-6.948, -5.142, -14.125], [-3.966, -6.462, -14.123], [-7.766, -7.23, -13.684], [-4.648, -4.345, -13.666], [-5.989, -10.699, -13.004], [-1.456, -3.828, -13.028], [-3.002, -2.91, -13.093], [-4.469, -7.705, -12.926], [-6.083, -8.494, -12.931], [-6.002, -0.577, -12.802], [-3.06, -8.856, -12.859], [-6.05, -2.804, -12.808], [-1.537, -4.241, -11.118], [-4.529, -4.204, -11.101], [-7.519, -10.137, -11.039], [-4.584, -7.326, -11.04], [-3.078, -2.77, -10.978], [-4.608, -10.084, -11.007], [-7.643, -7.386, -11.039], [-1.514, -1.511, -10.984], [-4.554, -1.48, -10.983], [-2.969, -8.903, -10.927], [-6.015, -2.872, -10.854], [-6.138, -8.642, -10.841], [-1.541, -5.824, -10.047], [-4.552, -5.72, -10.032], [-4.567, -11.604, -9.92], [-7.565, -11.602, -9.882], [-6.089, -5.744, -9.051], [-3.041, -5.743, -9.023], [-3.04, -2.898, -9.005], [-3.033, -8.755, -8.994], [-6.068, -2.92, -8.96], [-3.035, -11.56, -8.945], [-6.088, -8.712, -8.945], [-6.059, -11.558, -8.901], [-1.531, -2.895, -7.908], [-4.548, -8.71, -7.898], [-4.537, -2.892, -7.891], [-7.612, -8.706, -7.872], [-6.081, -5.873, -7.06], [-3.042, -5.87, -7.048], [-6.077, -0.082, -7.0], [-4.557, -7.084, -7.063], [-3.03, -0.085, -6.983], [-7.603, -7.08, -7.05], [-4.554, -1.292, -7.009], [-1.512, -1.301, -7.007], [-1.522, -4.467, -6.925], [-4.556, -4.471, -6.924], [-7.598, -10.278, -6.893], [-4.551, -10.274, -6.896], [-3.038, -11.467, -5.06], [-6.074, -11.465, -5.057], [-6.076, -5.661, -5.086], [-3.04, -5.659, -5.08], [-3.038, -8.846, -4.931], [-6.076, -8.846, -4.931], [-6.076, -3.038, -4.931], [-3.038, -3.038, -4.931], [-7.596, -10.055, -4.864], [-4.557, -10.055, -4.864], [-4.557, -4.247, -4.864], [-1.519, -4.247, -4.864], [-6.076, -1.428, -4.054], [-3.038, -1.428, -4.054], [-6.076, -7.236, -4.054], [-3.038, -7.236, -4.054], [-4.557, -1.385, -3.02], [-1.519, -1.385, -3.02], [-4.557, -7.193, -3.02], [-7.596, -7.193, -3.02], [-7.596, -10.19, -2.931], [-4.557, -10.19, -2.931], [-4.557, -4.382, -2.931], [-1.519, -4.382, -2.931], [-6.076, -10.147, -1.897], [-3.038, -10.147, -1.897], [-3.038, -4.339, -1.897], [-6.076, -4.339, -1.897], [-4.557, -1.52, -1.087], [-1.519, -1.52, -1.087], [-4.557, -7.328, -1.087], [-7.596, -7.328, -1.087], [-3.038, -2.729, -1.02], [-6.076, -2.729, -1.02], [-3.038, -8.537, -1.02], [-6.076, -8.537, -1.02], [-3.038, -0.118, -0.913], [-6.076, -0.118, -0.913], [-3.038, -5.926, -0.913], [-6.076, -5.926, -0.913], [-4.557, -1.303, 0.913], [-1.519, -1.303, 0.913], [-4.557, -7.111, 0.913], [-7.596, -7.111, 0.913], [-7.596, -10.308, 1.02], [-4.557, -10.308, 1.02], [-4.557, -4.5, 1.02], [-1.519, -4.5, 1.02], [-6.076, -11.517, 1.087], [-3.038, -11.517, 1.087], [-3.038, -5.709, 1.087], [-6.076, -5.709, 1.087], [-4.557, -2.89, 1.897], [-1.519, -2.89, 1.897], [-4.557, -8.698, 1.897], [-7.596, -8.698, 1.897], [-3.038, -2.847, 2.931], [-6.076, -2.847, 2.931], [-3.038, -8.655, 2.931], [-6.076, -8.655, 2.931], [-3.038, -0.036, 3.02], [-6.076, -0.036, 3.02], [-3.038, -5.844, 3.02], [-6.076, -5.844, 3.02], [-4.557, -11.61, 4.054], [-7.596, -11.61, 4.054], [-1.519, -5.802, 4.054], [-4.557, -5.802, 4.054], [-3.038, -2.982, 4.864], [-6.076, -2.982, 4.864], [-3.038, -8.79, 4.864], [-6.076, -8.79, 4.864], [-1.519, -4.192, 4.931], [-4.557, -4.192, 4.931], [-7.596, -10.0, 4.931], [-4.557, -10.0, 4.931], [-1.515, -1.572, 5.056], [-4.559, -1.572, 5.053], [-7.6, -7.381, 5.06], [-4.555, -7.38, 5.062], [-3.035, -2.763, 6.885], [-6.07, -2.755, 6.89], [-6.081, -8.565, 6.894], [-3.041, -8.574, 6.905], [-3.038, -0.116, 6.977], [-3.037, -5.936, 7.008], [-6.078, -5.949, 7.0], [-6.079, -0.125, 7.016], [-4.552, -1.33, 7.002], [-1.526, -1.333, 7.009], [-7.603, -7.156, 7.025], [-4.554, -7.155, 7.026], [-6.06, -4.337, 7.864], [-6.088, -10.136, 7.886], [-3.03, -4.328, 7.895], [-3.042, -10.14, 7.923], [-4.524, -1.451, 8.928], [-1.538, -1.483, 8.942], [-1.495, -4.315, 8.95], [-4.556, -4.336, 8.955], [-4.582, -10.13, 8.966], [-7.613, -7.287, 8.971], [-7.587, -10.127, 8.984], [-4.559, -7.276, 8.972], [-6.062, -1.481, 9.879], [-6.089, -7.225, 9.948], [-3.036, -1.378, 9.973], [-3.048, -7.269, 9.998], [-3.067, -11.52, 10.889], [-1.47, -4.278, 10.874], [-4.567, -4.384, 10.904], [-3.062, -2.97, 10.958], [-4.568, -10.138, 10.92], [-7.621, -10.116, 10.945], [-6.012, -2.948, 11.017], [-3.076, -8.811, 11.031], [-3.007, -5.695, 11.006], [-6.078, -8.775, 11.046], [-6.079, -5.72, 11.049], [-6.068, -11.515, 11.105], [-1.542, -4.109, 12.814], [-7.739, -10.232, 12.893], [-4.475, -4.457, 12.948], [-4.491, -10.232, 13.025], [-6.173, -0.564, 12.987], [-5.775, -7.862, 13.132], [-3.157, -2.644, 13.169], [-2.739, -5.953, 13.307], [-6.098, -4.431, 13.825], [-3.051, -9.423, 13.97], [-3.811, -7.694, 14.162], [-6.132, -11.141, 14.218], [-6.671, -6.124, 14.468], [-1.639, -1.444, 14.619], [-4.668, -1.308, 14.722], [-6.17, -2.456, 15.316], [-7.327, -8.859, 15.68], [-4.386, -7.788, 16.399], [-3.087, -2.032, 16.529], [-6.765, -5.262, 16.603], [-8.765, -11.197, 16.767], [-5.653, -10.811, 17.606], [-6.188, -7.128, 17.683], [-3.657, -4.984, 17.515], [-6.216, -2.27, 17.745], [-7.604, -8.04, 17.928], [-2.926, -6.601, 19.163], [-5.036, -3.806, 19.06], [-1.482, -0.822, 19.045], [-6.876, -9.744, 19.353], [-5.836, -6.633, 19.838], [-2.029, -3.74, 19.766], [-4.455, -0.906, 19.887], [-3.81, -9.557, 19.817], [-2.866, -6.686, 22.452], [-5.057, -3.787, 22.323], [-1.386, -0.869, 22.243], [-6.799, -9.563, 22.387], [-5.898, -6.663, 23.041], [-2.047, -3.725, 22.824], [-4.417, -0.884, 23.055], [-3.746, -9.633, 22.849]]}, "structure_relaxed_in_r2scan": {"lattice_angstrom": [[-6.077, 0.0, 0.0], [-3.038, -11.616, 0.0], [-1.491, 5.041, 41.511]], "species": ["Si", "Si", "Si", "Si", "Ca", "Ca", "Ca", "Ca", "O", "O", "O", "O", "Ca", "Ca", "Ca", "Ga", "O", "Ga", "O", "Ca", "O", "O", "O", "O", "O", "O", "Ga", "O", "O", "O", "O", "Ga", "Ga", "Ga", "Ga", "Ga", "Ga", "Ga", "O", "O", "O", "O", "O", "O", "O", "O", "Ga", "Ga", "Ga", "Ga", "Ga", "Ga", "Ga", "O", "Ga", "O", "O", "O", "O", "O", "O", "O", "O", "O", "O", "O", "O", "O", "O", "O", "Ga", "Ga", "Ga", "Ga", "Ga", "Ga", "Ga", "Ga", "O", "O", "O", "O", "O", "O", "O", "O", "Ga", "Ga", "Ga", "Ga", "Ga", "Ga", "Ga", "Ga", "O", "O", "O", "O", "O", "O", "O", "O", "O", "O", "O", "O", "O", "O", "O", "O", "Ga", "Ga", "Ga", "Ga", "Ga", "Ga", "Ga", "Ga", "O", "O", "O", "O", "O", "O", "O", "O", "Ga", "Ga", "Ga", "Ga", "Ga", "Ga", "Ga", "Ga", "O", "O", "O", "O", "O", "O", "O", "O", "O", "O", "O", "O", "O", "O", "O", "O", "Ga", "Ga", "Ga", "Ga", "Ga", "Ga", "Ga", "Ga", "O", "O", "O", "O", "O", "O", "O", "O", "Ga", "Ga", "Ga", "Ga", "O", "Ga", "Ga", "O", "Ga", "Ga", "O", "O", "O", "O", "O", "O", "O", "O", "O", "O", "Ca", "Ca", "Ca", "Ca", "Ga", "Ga", "O", "Ca", "O", "O", "O", "Ga", "Ga", "Ca", "Ca", "Ca", "Ca", "Si", "O", "Si", "Si", "Si", "Si", "Si", "Si", "Si", "Ca", "Ca", "Ca", "Ca", "Ca", "Ca", "Ca", "Ca", "Si", "Si", "Si", "Si"], "cartesian_positions_angstrom": [[-5.572, -10.117, -17.163], [-6.345, -1.655, -17.126], [-4.13, -4.351, -17.049], [-7.792, -7.466, -17.066], [-7.194, -4.537, -16.311], [-4.678, -7.229, -16.219], [-2.894, -10.686, -15.633], [-2.952, -1.12, -15.477], [-4.448, -11.629, -14.319], [-7.482, -11.614, -14.28], [-6.971, -5.159, -14.148], [-3.988, -6.451, -14.149], [-7.783, -7.271, -13.837], [-4.641, -4.309, -13.81], [-5.948, -10.68, -13.083], [-1.468, -3.893, -13.007], [-3.013, -2.972, -12.966], [-4.494, -7.652, -12.922], [-6.105, -8.462, -12.878], [-5.976, -0.661, -12.909], [-3.082, -8.8, -12.836], [-6.055, -2.872, -12.784], [-1.514, -4.268, -11.068], [-4.537, -4.195, -11.01], [-7.525, -10.124, -11.009], [-4.59, -7.312, -11.012], [-3.089, -2.78, -10.994], [-4.618, -10.069, -10.973], [-7.651, -7.404, -10.955], [-1.506, -1.524, -10.953], [-4.571, -1.488, -10.96], [-2.972, -8.882, -10.936], [-6.022, -2.888, -10.847], [-6.144, -8.651, -10.851], [-1.54, -5.829, -10.015], [-4.557, -5.726, -10.003], [-4.57, -11.603, -9.925], [-7.574, -11.601, -9.891], [-6.09, -5.755, -8.995], [-3.044, -5.752, -8.975], [-3.037, -2.893, -8.975], [-3.043, -8.758, -8.964], [-6.074, -2.915, -8.926], [-3.04, -11.564, -8.925], [-6.088, -8.712, -8.922], [-6.066, -11.566, -8.889], [-1.534, -2.891, -7.901], [-4.554, -8.709, -7.895], [-4.538, -2.892, -7.894], [-7.615, -8.703, -7.881], [-6.082, -5.882, -7.052], [-3.044, -5.878, -7.04], [-6.078, -0.086, -7.004], [-4.56, -7.096, -7.009], [-3.034, -0.089, -6.988], [-7.606, -7.092, -7.0], [-4.556, -1.299, -6.969], [-1.516, -1.303, -6.964], [-1.524, -4.467, -6.889], [-4.557, -4.47, -6.89], [-7.6, -10.278, -6.867], [-4.555, -10.277, -6.866], [-3.038, -11.46, -5.038], [-6.076, -11.459, -5.034], [-6.078, -5.655, -5.057], [-3.041, -5.652, -5.049], [-3.038, -8.846, -4.931], [-6.076, -8.846, -4.931], [-6.076, -3.038, -4.931], [-3.038, -3.038, -4.931], [-7.596, -10.055, -4.864], [-4.557, -10.055, -4.864], [-4.557, -4.247, -4.864], [-1.519, -4.247, -4.864], [-6.076, -1.428, -4.054], [-3.038, -1.428, -4.054], [-6.076, -7.236, -4.054], [-3.038, -7.236, -4.054], [-4.557, -1.385, -3.02], [-1.519, -1.385, -3.02], [-4.557, -7.193, -3.02], [-7.596, -7.193, -3.02], [-7.596, -10.19, -2.931], [-4.557, -10.19, -2.931], [-4.557, -4.382, -2.931], [-1.519, -4.382, -2.931], [-6.076, -10.147, -1.897], [-3.038, -10.147, -1.897], [-3.038, -4.339, -1.897], [-6.076, -4.339, -1.897], [-4.557, -1.52, -1.087], [-1.519, -1.52, -1.087], [-4.557, -7.328, -1.087], [-7.596, -7.328, -1.087], [-3.038, -2.729, -1.02], [-6.076, -2.729, -1.02], [-3.038, -8.537, -1.02], [-6.076, -8.537, -1.02], [-3.038, -0.118, -0.913], [-6.076, -0.118, -0.913], [-3.038, -5.926, -0.913], [-6.076, -5.926, -0.913], [-4.557, -1.303, 0.913], [-1.519, -1.303, 0.913], [-4.557, -7.111, 0.913], [-7.596, -7.111, 0.913], [-7.596, -10.308, 1.02], [-4.557, -10.308, 1.02], [-4.557, -4.5, 1.02], [-1.519, -4.5, 1.02], [-6.076, -11.517, 1.087], [-3.038, -11.517, 1.087], [-3.038, -5.709, 1.087], [-6.076, -5.709, 1.087], [-4.557, -2.89, 1.897], [-1.519, -2.89, 1.897], [-4.557, -8.698, 1.897], [-7.596, -8.698, 1.897], [-3.038, -2.847, 2.931], [-6.076, -2.847, 2.931], [-3.038, -8.655, 2.931], [-6.076, -8.655, 2.931], [-3.038, -0.036, 3.02], [-6.076, -0.036, 3.02], [-3.038, -5.844, 3.02], [-6.076, -5.844, 3.02], [-4.557, -11.61, 4.054], [-7.596, -11.61, 4.054], [-1.519, -5.802, 4.054], [-4.557, -5.802, 4.054], [-3.038, -2.982, 4.864], [-6.076, -2.982, 4.864], [-3.038, -8.79, 4.864], [-6.076, -8.79, 4.864], [-1.519, -4.192, 4.931], [-4.557, -4.192, 4.931], [-7.596, -10.0, 4.931], [-4.557, -10.0, 4.931], [-1.515, -1.578, 5.03], [-4.559, -1.578, 5.028], [-7.598, -7.388, 5.031], [-4.555, -7.387, 5.033], [-3.035, -2.761, 6.859], [-6.071, -2.757, 6.866], [-6.078, -8.569, 6.87], [-3.039, -8.575, 6.879], [-3.037, -0.112, 6.946], [-3.032, -5.933, 6.966], [-6.074, -5.941, 6.965], [-6.079, -0.117, 6.978], [-4.553, -1.327, 7.002], [-1.524, -1.331, 7.01], [-7.597, -7.155, 7.023], [-4.55, -7.152, 7.023], [-6.061, -4.34, 7.876], [-6.084, -10.143, 7.896], [-3.03, -4.332, 7.891], [-3.043, -10.143, 7.929], [-4.531, -1.447, 8.907], [-1.538, -1.471, 8.921], [-1.502, -4.31, 8.927], [-4.55, -4.333, 8.934], [-4.578, -10.131, 8.955], [-7.602, -7.284, 8.942], [-7.588, -10.127, 8.965], [-4.553, -7.272, 8.942], [-6.066, -1.473, 9.884], [-6.079, -7.232, 9.943], [-3.04, -1.385, 9.964], [-3.04, -7.27, 9.979], [-3.06, -11.525, 10.893], [-1.465, -4.287, 10.883], [-4.568, -4.384, 10.92], [-3.063, -2.969, 10.942], [-4.562, -10.142, 10.955], [-7.611, -10.117, 10.964], [-6.017, -2.963, 10.971], [-3.066, -8.824, 10.971], [-3.0, -5.699, 10.976], [-6.069, -8.764, 11.03], [-6.078, -5.698, 10.979], [-6.074, -11.495, 11.046], [-1.537, -4.136, 12.794], [-7.718, -10.199, 12.891], [-4.482, -4.472, 12.908], [-4.498, -10.234, 12.988], [-6.154, -0.558, 13.034], [-5.774, -7.931, 13.188], [-3.148, -2.662, 13.202], [-2.743, -5.969, 13.33], [-6.095, -4.443, 13.838], [-3.046, -9.481, 14.035], [-3.769, -7.742, 14.157], [-6.122, -11.164, 14.258], [-6.656, -6.145, 14.444], [-1.632, -1.439, 14.586], [-4.63, -1.389, 14.608], [-6.177, -2.442, 15.318], [-7.236, -8.908, 15.709], [-4.344, -7.761, 16.426], [-3.109, -2.004, 16.554], [-6.767, -5.265, 16.63], [-8.785, -11.07, 16.955], [-5.626, -10.712, 17.588], [-6.208, -7.18, 17.614], [-3.652, -4.938, 17.487], [-6.144, -2.207, 17.756], [-7.625, -8.07, 17.956], [-2.95, -6.611, 19.112], [-5.104, -3.854, 19.061], [-1.541, -0.833, 19.011], [-6.92, -9.778, 19.369], [-5.856, -6.669, 19.801], [-2.029, -3.745, 19.736], [-4.459, -0.946, 19.915], [-3.85, -9.561, 19.858], [-2.886, -6.668, 22.369], [-5.104, -3.799, 22.267], [-1.404, -0.859, 22.205], [-6.795, -9.544, 22.371], [-5.938, -6.671, 22.997], [-2.101, -3.726, 22.808], [-4.433, -0.877, 23.065], [-3.729, -9.623, 22.853]]}}, {"contact_face": "(110)", "contact_strains_percent": [3.9, -0.0], "area_angstrom2": 70.6, "formula": "Ca26Ga69O112Si18", "electron_barrier_eV": -0.13, "hole_barrier_eV": 4.32, "interface_energy_J_per_m2": -3.16, "rough_electron_barriers_at_the_semiconductors_upper_and_lower_faces_from_the_field_in_its_middle_eV": [0.16, -0.42], "k_mesh": [6, 2, 1], "largest_force_eV_per_angstrom": 0.044, "relaxation_settled": true, "thickest_mixed_layer_angstrom": 1.6, "contact_atoms": 44, "contact_atoms_over_3.6_angstrom_from_the_semiconductors": 28, "structure_from_the_learned_potential": {"lattice_angstrom": [[0.0, 5.808, 0.0], [-12.153, 0.0, 0.0], [-4.939, -0.411, 42.376]], "species": ["Si", "Si", "Si", "Si", "Si", "Si", "Ca", "Ca", "Ca", "Ga", "O", "O", "Ca", "Ca", "O", "O", "O", "Ca", "Ga", "O", "O", "O", "Ga", "Ca", "O", "O", "O", "O", "O", "Ga", "Ga", "O", "O", "Ga", "O", "Ga", "Ga", "Ga", "Ga", "Ga", "O", "O", "O", "O", "O", "O", "O", "O", "Ga", "Ga", "Ga", "Ga", "Ga", "O", "Ga", "O", "Ga", "Ga", "O", "O", "O", "O", "O", "O", "O", "O", "O", "O", "O", "O", "O", "O", "Ga", "Ga", "Ga", "Ga", "Ga", "Ga", "Ga", "Ga", "O", "O", "O", "O", "O", "O", "O", "O", "Ga", "Ga", "Ga", "Ga", "Ga", "Ga", "Ga", "Ga", "O", "O", "O", "O", "O", "O", "O", "O", "O", "O", "O", "O", "O", "O", "O", "O", "Ga", "Ga", "Ga", "Ga", "Ga", "Ga", "Ga", "Ga", "O", "O", "O", "O", "O", "O", "O", "O", "Ga", "Ga", "Ga", "Ga", "Ga", "Ga", "Ga", "Ga", "O", "O", "O", "O", "O", "O", "O", "O", "O", "O", "O", "O", "O", "O", "O", "O", "Ga", "Ga", "Ga", "Ga", "Ga", "Ga", "Ga", "Ga", "O", "O", "O", "O", "O", "O", "O", "O", "Ga", "Ga", "Ga", "Ga", "Ga", "Ga", "O", "O", "O", "Ga", "Ga", "O", "O", "O", "O", "O", "O", "O", "O", "O", "Ga", "Ga", "Ca", "Ca", "Ca", "O", "O", "O", "O", "Ca", "Ca", "Ca", "Ca", "Si", "Si", "Si", "Si", "Si", "Si", "Ca", "Ca", "Ca", "Ca", "Ca", "Ca", "Si", "Si", "Si", "Si", "Si", "Si", "Ca", "Ca", "Ca", "Ca", "Ca", "Ca"], "cartesian_positions_angstrom": [[-0.121, 4.896, -17.507], [-4.166, 4.885, -17.495], [-8.232, 4.936, -17.35], [-2.177, 3.551, -16.862], [-6.164, 3.591, -16.779], [-10.26, 3.616, -16.756], [-6.124, 0.697, -15.896], [-2.142, 0.585, -15.787], [-10.855, 0.738, -15.157], [-1.503, 3.506, -14.486], [-0.3, 2.122, -14.189], [-0.584, 5.105, -14.125], [-7.75, 4.024, -14.08], [-4.408, 4.136, -14.009], [-3.744, 0.504, -14.04], [-6.567, 0.25, -13.655], [-9.403, 5.57, -13.655], [-10.928, 3.841, -13.412], [-5.071, 1.241, -13.007], [-2.739, 3.046, -12.996], [-5.973, 2.868, -12.987], [-9.077, 2.601, -13.023], [-8.24, 0.958, -12.938], [-1.64, 0.792, -12.848], [-4.584, 1.497, -11.206], [-7.738, 1.345, -11.152], [-4.494, 4.304, -11.135], [-7.637, 4.135, -11.085], [-10.692, 4.222, -11.067], [-2.876, 3.183, -11.019], [-6.026, 3.064, -11.014], [-10.75, 1.651, -11.016], [-1.377, 4.432, -10.966], [-9.154, 2.85, -10.94], [-1.44, 1.732, -10.857], [-12.123, 2.985, -10.566], [-10.644, 0.042, -10.084], [-4.563, 0.016, -10.042], [-7.632, 5.667, -10.004], [-1.487, 0.116, -9.821], [-6.06, 2.844, -9.1], [-6.087, 0.006, -9.063], [-3.031, 2.968, -9.045], [-9.156, -0.016, -9.03], [-3.085, 0.122, -8.998], [-9.125, 2.854, -8.994], [-12.075, 0.073, -8.94], [-12.142, 2.951, -8.745], [-4.558, 2.918, -7.972], [-7.568, 2.881, -7.969], [-1.595, 2.947, -7.817], [-10.559, 2.917, -7.786], [-6.08, 5.734, -7.057], [-7.578, 4.504, -7.12], [-9.094, 5.729, -7.038], [-4.571, 4.522, -7.088], [-3.078, 5.767, -7.02], [-12.126, 5.73, -7.002], [-1.551, 4.585, -7.036], [-10.597, 4.526, -6.948], [-7.579, 1.325, -6.964], [-4.573, 1.36, -6.956], [-1.552, 1.347, -6.912], [-10.599, 1.319, -6.878], [-3.065, 0.153, -5.074], [-0.011, 0.154, -5.07], [-9.076, 0.147, -5.078], [-6.073, 0.143, -5.099], [-3.038, 2.77, -4.931], [0.0, 2.77, -4.931], [-9.115, 2.77, -4.931], [-6.076, 2.77, -4.931], [-1.519, 1.561, -4.864], [-10.634, 1.561, -4.864], [-7.596, 1.561, -4.864], [-4.557, 1.561, -4.864], [-3.038, 4.38, -4.054], [0.0, 4.38, -4.054], [-9.115, 4.38, -4.054], [-6.076, 4.38, -4.054], [-1.519, 4.423, -3.02], [-10.634, 4.423, -3.02], [-7.596, 4.423, -3.02], [-4.557, 4.423, -3.02], [-1.519, 1.426, -2.931], [-10.634, 1.426, -2.931], [-7.596, 1.426, -2.931], [-4.557, 1.426, -2.931], [0.0, 1.469, -1.897], [-9.115, 1.469, -1.897], [-6.076, 1.469, -1.897], [-3.038, 1.469, -1.897], [-1.519, 4.288, -1.087], [-10.634, 4.288, -1.087], [-7.596, 4.288, -1.087], [-4.557, 4.288, -1.087], [0.0, 3.079, -1.02], [-9.115, 3.079, -1.02], [-6.076, 3.079, -1.02], [-3.038, 3.079, -1.02], [0.0, 5.69, -0.913], [-9.115, 5.69, -0.913], [-6.076, 5.69, -0.913], [-3.038, 5.69, -0.913], [-1.519, 4.504, 0.913], [-10.634, 4.504, 0.913], [-7.596, 4.504, 0.913], [-4.557, 4.504, 0.913], [-1.519, 1.308, 1.02], [-10.634, 1.308, 1.02], [-7.596, 1.308, 1.02], [-4.557, 1.308, 1.02], [0.0, 0.099, 1.087], [-9.115, 0.099, 1.087], [-6.076, 0.099, 1.087], [-3.038, 0.099, 1.087], [-1.519, 2.918, 1.897], [-10.634, 2.918, 1.897], [-7.596, 2.918, 1.897], [-4.557, 2.918, 1.897], [0.0, 2.961, 2.931], [-9.115, 2.961, 2.931], [-6.076, 2.961, 2.931], [-3.038, 2.961, 2.931], [0.0, 5.772, 3.02], [-9.115, 5.772, 3.02], [-6.076, 5.772, 3.02], [-3.038, 5.772, 3.02], [-10.634, 0.006, 4.054], [-7.596, 0.006, 4.054], [-4.557, 0.006, 4.054], [-1.519, 0.006, 4.054], [0.0, 2.826, 4.864], [-9.115, 2.826, 4.864], [-6.076, 2.826, 4.864], [-3.038, 2.826, 4.864], [-10.634, 1.616, 4.931], [-7.596, 1.616, 4.931], [-4.557, 1.616, 4.931], [-1.519, 1.616, 4.931], [-10.634, 4.237, 5.061], [-7.595, 4.237, 5.061], [-4.561, 4.237, 5.062], [-1.515, 4.237, 5.062], [-3.038, 3.045, 6.885], [-9.115, 3.051, 6.887], [-6.082, 3.045, 6.9], [-12.147, 3.045, 6.9], [-3.039, 5.677, 7.008], [-9.116, 5.671, 7.018], [-0.0, 5.665, 7.02], [-6.078, 5.665, 7.02], [-10.636, 4.459, 7.021], [-7.596, 4.459, 7.021], [-1.528, 4.46, 7.023], [-4.551, 4.46, 7.023], [-9.113, 1.482, 7.872], [-6.069, 1.469, 7.889], [-0.004, 1.468, 7.889], [-3.036, 1.478, 7.892], [-7.604, 1.499, 8.954], [-10.623, 1.499, 8.954], [-4.556, 1.504, 8.958], [-1.518, 1.503, 8.958], [-1.538, 4.308, 8.965], [-4.539, 4.308, 8.964], [-10.622, 4.317, 8.974], [-7.609, 4.318, 8.974], [-6.066, 4.278, 9.941], [-0.011, 4.277, 9.942], [-9.115, 4.46, 9.973], [-3.039, 4.42, 9.992], [-7.536, 1.466, 10.877], [-10.694, 1.466, 10.877], [-3.038, 0.178, 10.93], [-12.148, 0.077, 10.924], [-6.081, 0.078, 10.923], [-4.556, 1.434, 10.913], [-1.521, 1.433, 10.913], [-6.059, 2.77, 11.016], [-0.018, 2.769, 11.017], [-9.115, 0.175, 11.018], [-9.115, 2.907, 11.073], [-3.038, 2.862, 11.076], [-7.628, 1.485, 12.897], [-10.6, 1.486, 12.898], [-4.449, 1.386, 12.952], [-1.626, 1.386, 12.952], [-9.114, 2.863, 12.966], [-3.038, 2.891, 13.002], [-0.06, 5.432, 13.088], [-6.015, 5.43, 13.086], [-9.113, 0.014, 13.504], [-4.412, 4.043, 13.639], [-1.664, 4.044, 13.639], [-7.781, 4.007, 13.843], [-10.45, 4.008, 13.843], [-3.037, 5.757, 14.16], [-5.979, 2.565, 14.153], [-0.095, 2.566, 14.152], [-9.114, 3.83, 15.748], [-0.995, 0.788, 16.649], [-5.078, 0.777, 16.647], [-9.114, 0.908, 16.662], [-11.134, 5.424, 17.333], [-7.097, 5.42, 17.334], [-3.033, 5.488, 17.366], [-7.03, 2.501, 18.425], [-11.198, 2.502, 18.434], [-3.034, 2.562, 18.253], [-9.121, 5.636, 19.599], [-1.022, 5.643, 19.611], [-5.042, 5.646, 19.602], [-9.123, 2.731, 20.794], [-1.025, 2.737, 20.806], [-5.034, 2.73, 20.764], [-7.073, 1.418, 21.391], [-11.154, 1.402, 21.409], [-3.03, 1.408, 21.381], [-7.061, 4.31, 22.55], [-11.166, 4.292, 22.626], [-3.027, 4.289, 22.626], [-9.104, 1.608, 23.681], [-1.08, 1.626, 23.809], [-5.008, 1.608, 23.732]]}, "structure_relaxed_in_r2scan": {"lattice_angstrom": [[0.0, 5.808, 0.0], [-12.153, 0.0, 0.0], [-4.962, -0.315, 42.365]], "species": ["Si", "Si", "Si", "Si", "Si", "Si", "Ca", "Ca", "Ca", "Ga", "O", "O", "Ca", "Ca", "O", "O", "O", "Ca", "Ga", "O", "O", "O", "Ga", "Ca", "O", "O", "O", "O", "O", "Ga", "Ga", "O", "O", "Ga", "O", "Ga", "Ga", "Ga", "Ga", "Ga", "O", "O", "O", "O", "O", "O", "O", "O", "Ga", "Ga", "Ga", "Ga", "Ga", "O", "Ga", "O", "Ga", "Ga", "O", "O", "O", "O", "O", "O", "O", "O", "O", "O", "O", "O", "O", "O", "Ga", "Ga", "Ga", "Ga", "Ga", "Ga", "Ga", "Ga", "O", "O", "O", "O", "O", "O", "O", "O", "Ga", "Ga", "Ga", "Ga", "Ga", "Ga", "Ga", "Ga", "O", "O", "O", "O", "O", "O", "O", "O", "O", "O", "O", "O", "O", "O", "O", "O", "Ga", "Ga", "Ga", "Ga", "Ga", "Ga", "Ga", "Ga", "O", "O", "O", "O", "O", "O", "O", "O", "Ga", "Ga", "Ga", "Ga", "Ga", "Ga", "Ga", "Ga", "O", "O", "O", "O", "O", "O", "O", "O", "O", "O", "O", "O", "O", "O", "O", "O", "Ga", "Ga", "Ga", "Ga", "Ga", "Ga", "Ga", "Ga", "O", "O", "O", "O", "O", "O", "O", "O", "Ga", "Ga", "Ga", "Ga", "Ga", "Ga", "O", "O", "O", "Ga", "Ga", "O", "O", "O", "O", "O", "O", "O", "O", "O", "Ga", "Ga", "Ca", "Ca", "Ca", "O", "O", "O", "O", "Ca", "Ca", "Ca", "Ca", "Si", "Si", "Si", "Si", "Si", "Si", "Ca", "Ca", "Ca", "Ca", "Ca", "Ca", "Si", "Si", "Si", "Si", "Si", "Si", "Ca", "Ca", "Ca", "Ca", "Ca", "Ca"], "cartesian_positions_angstrom": [[-0.125, 4.861, -17.529], [-4.133, 4.85, -17.525], [-8.198, 4.918, -17.412], [-2.179, 3.521, -16.887], [-6.149, 3.584, -16.81], [-10.234, 3.599, -16.769], [-6.058, 0.706, -15.925], [-2.142, 0.58, -15.806], [-10.9, 0.724, -15.173], [-1.512, 3.537, -14.496], [-0.315, 2.14, -14.19], [-0.596, 5.138, -14.129], [-7.79, 4.032, -14.193], [-4.405, 4.099, -14.132], [-3.802, 0.509, -14.071], [-6.625, 0.28, -13.685], [-9.438, 5.572, -13.673], [-10.94, 3.844, -13.43], [-5.121, 1.228, -13.007], [-2.751, 3.065, -12.998], [-5.956, 2.895, -12.99], [-9.063, 2.622, -13.0], [-8.277, 0.95, -12.944], [-1.68, 0.839, -12.88], [-4.629, 1.482, -11.202], [-7.778, 1.315, -11.147], [-4.487, 4.302, -11.074], [-7.628, 4.113, -11.026], [-10.68, 4.229, -11.052], [-2.867, 3.209, -11.052], [-6.002, 3.08, -11.029], [-10.746, 1.661, -10.974], [-1.371, 4.436, -10.952], [-9.146, 2.851, -10.96], [-1.444, 1.744, -10.861], [-12.119, 2.994, -10.569], [-10.641, 0.043, -10.07], [-4.567, 0.03, -10.021], [-7.634, 5.664, -9.996], [-1.49, 0.135, -9.844], [-6.056, 2.85, -9.072], [-6.094, 0.013, -9.021], [-3.021, 2.976, -9.016], [-9.154, -0.022, -8.992], [-3.076, 0.129, -8.965], [-9.121, 2.854, -8.969], [-12.088, 0.08, -8.918], [-12.141, 2.96, -8.735], [-4.552, 2.923, -7.971], [-7.562, 2.886, -7.969], [-1.591, 2.951, -7.819], [-10.559, 2.921, -7.793], [-6.081, 5.731, -7.054], [-7.581, 4.496, -7.056], [-9.096, 5.725, -7.037], [-4.569, 4.519, -7.035], [-3.072, 5.762, -7.019], [-12.129, 5.727, -7.002], [-1.545, 4.573, -6.971], [-10.602, 4.522, -6.908], [-7.584, 1.329, -6.918], [-4.571, 1.36, -6.912], [-1.543, 1.352, -6.872], [-10.604, 1.323, -6.849], [-3.061, 0.161, -5.04], [-0.006, 0.162, -5.036], [-9.082, 0.156, -5.043], [-6.074, 0.151, -5.061], [-3.038, 2.77, -4.931], [0.0, 2.77, -4.931], [-9.115, 2.77, -4.931], [-6.076, 2.77, -4.931], [-1.519, 1.561, -4.864], [-10.634, 1.561, -4.864], [-7.596, 1.561, -4.864], [-4.557, 1.561, -4.864], [-3.038, 4.38, -4.054], [0.0, 4.38, -4.054], [-9.115, 4.38, -4.054], [-6.076, 4.38, -4.054], [-1.519, 4.423, -3.02], [-10.634, 4.423, -3.02], [-7.596, 4.423, -3.02], [-4.557, 4.423, -3.02], [-1.519, 1.426, -2.931], [-10.634, 1.426, -2.931], [-7.596, 1.426, -2.931], [-4.557, 1.426, -2.931], [0.0, 1.469, -1.897], [-9.115, 1.469, -1.897], [-6.076, 1.469, -1.897], [-3.038, 1.469, -1.897], [-1.519, 4.288, -1.087], [-10.634, 4.288, -1.087], [-7.596, 4.288, -1.087], [-4.557, 4.288, -1.087], [0.0, 3.079, -1.02], [-9.115, 3.079, -1.02], [-6.076, 3.079, -1.02], [-3.038, 3.079, -1.02], [0.0, 5.69, -0.913], [-9.115, 5.69, -0.913], [-6.076, 5.69, -0.913], [-3.038, 5.69, -0.913], [-1.519, 4.504, 0.913], [-10.634, 4.504, 0.913], [-7.596, 4.504, 0.913], [-4.557, 4.504, 0.913], [-1.519, 1.308, 1.02], [-10.634, 1.308, 1.02], [-7.596, 1.308, 1.02], [-4.557, 1.308, 1.02], [0.0, 0.099, 1.087], [-9.115, 0.099, 1.087], [-6.076, 0.099, 1.087], [-3.038, 0.099, 1.087], [-1.519, 2.918, 1.897], [-10.634, 2.918, 1.897], [-7.596, 2.918, 1.897], [-4.557, 2.918, 1.897], [0.0, 2.961, 2.931], [-9.115, 2.961, 2.931], [-6.076, 2.961, 2.931], [-3.038, 2.961, 2.931], [0.0, 5.772, 3.02], [-9.115, 5.772, 3.02], [-6.076, 5.772, 3.02], [-3.038, 5.772, 3.02], [-10.634, 0.006, 4.054], [-7.596, 0.006, 4.054], [-4.557, 0.006, 4.054], [-1.519, 0.006, 4.054], [0.0, 2.826, 4.864], [-9.115, 2.826, 4.864], [-6.076, 2.826, 4.864], [-3.038, 2.826, 4.864], [-10.634, 1.616, 4.931], [-7.596, 1.616, 4.931], [-4.557, 1.616, 4.931], [-1.519, 1.616, 4.931], [-10.633, 4.229, 5.037], [-7.596, 4.229, 5.037], [-4.56, 4.228, 5.037], [-1.516, 4.228, 5.037], [-3.038, 3.04, 6.868], [-9.115, 3.043, 6.87], [-6.083, 3.04, 6.878], [-12.146, 3.04, 6.878], [-3.038, 5.673, 6.973], [-9.114, 5.669, 6.981], [0.002, 5.67, 6.983], [-6.078, 5.67, 6.983], [-10.636, 4.456, 7.028], [-7.594, 4.456, 7.028], [-1.523, 4.458, 7.028], [-4.554, 4.458, 7.028], [-9.114, 1.469, 7.881], [-6.073, 1.462, 7.9], [-0.003, 1.462, 7.9], [-3.038, 1.464, 7.898], [-7.606, 1.484, 8.94], [-10.623, 1.484, 8.94], [-4.556, 1.488, 8.938], [-1.519, 1.488, 8.938], [-1.528, 4.314, 8.946], [-4.548, 4.314, 8.947], [-10.626, 4.325, 8.958], [-7.603, 4.325, 8.958], [-6.067, 4.278, 9.959], [-0.009, 4.278, 9.958], [-9.114, 4.45, 9.972], [-3.038, 4.412, 9.978], [-7.54, 1.448, 10.899], [-10.688, 1.449, 10.899], [-3.037, 0.183, 10.878], [-12.149, 0.06, 10.941], [-6.08, 0.06, 10.942], [-4.557, 1.424, 10.934], [-1.518, 1.424, 10.934], [-6.06, 2.731, 10.949], [-0.016, 2.731, 10.949], [-9.114, 0.178, 10.984], [-9.114, 2.9, 11.044], [-3.037, 2.86, 11.038], [-7.631, 1.503, 12.875], [-10.598, 1.502, 12.875], [-4.442, 1.418, 12.919], [-1.632, 1.418, 12.92], [-9.114, 2.902, 12.952], [-3.037, 2.917, 12.978], [-0.053, 5.487, 13.167], [-6.021, 5.488, 13.17], [-9.114, 0.058, 13.613], [-4.415, 4.065, 13.566], [-1.66, 4.066, 13.568], [-7.777, 4.028, 13.787], [-10.451, 4.028, 13.785], [-3.038, 5.767, 14.186], [-5.964, 2.607, 14.217], [-0.11, 2.608, 14.216], [-9.115, 3.786, 15.763], [-1.008, 0.769, 16.59], [-5.068, 0.762, 16.583], [-9.115, 0.903, 16.641], [-11.144, 5.369, 17.244], [-7.091, 5.364, 17.255], [-3.031, 5.42, 17.293], [-7.016, 2.481, 18.351], [-11.211, 2.48, 18.362], [-3.039, 2.529, 18.188], [-9.123, 5.635, 19.534], [-1.031, 5.638, 19.542], [-5.035, 5.646, 19.527], [-9.128, 2.738, 20.728], [-1.021, 2.722, 20.748], [-5.034, 2.732, 20.708], [-7.076, 1.446, 21.365], [-11.15, 1.409, 21.364], [-3.034, 1.406, 21.318], [-7.063, 4.351, 22.458], [-11.162, 4.326, 22.552], [-3.031, 4.318, 22.58], [-9.101, 1.655, 23.641], [-1.082, 1.676, 23.8], [-5.014, 1.66, 23.709]]}}], "notes_on_the_results": {"notes": ["in cells 1 and 2 one or more of the contact's atoms have at least four O neighbours, as in their oxide, which the mixed layer's thickness can miss; the barrier is that of this reacted interface", "in cells 1 and 2 the two interfaces together hold much more O than the semiconductor's formula gives, as the search could add and remove atoms; a real contact with less O to draw on could have another barrier", "at electron barriers under 0.31 eV the Fermi level is inside r²SCAN's own conduction band, whose electrons may hold the barrier up", "in all of its cells the two crystals have mixed, so the interface isn't abrupt: the barrier there is that of the mixed layer found, and not of the contact's own crystal and face, and the interface energy includes the heat of that reaction, as far as this thin cell and short search let it go", "the search could add or remove atoms at the chemical potentials given, as if from a reservoir, and the interface energy includes what that gained; had the two crystals been their only source, with pure elements left over, the same cells would give −1.16 J/m², or less if those elements reacted in turn", "the valence edge is the highest level on the k-mesh, without spin–orbit coupling, so the gap and the hole barrier may be a little over this method's converged values"]}, "run_times": ["structure search with the learned potential PET-MAD, 8 runs (197 to 228 atoms): 672 to 1,423 s each on 16 vCPUs (AMD EPYC).", "r²SCAN relaxation, 2 runs (224 to 225 atoms): 319 to 386 s each on 16 vCPUs (Intel Xeon).", "r²SCAN single point (224 atoms): 764 s on 16 vCPUs (AMD EPYC).", "r²SCAN single point (225 atoms): 463 s on 16 vCPUs (AMD EPYC)."]}